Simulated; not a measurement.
{"formula": "ScMo3B4", "space_group": "Amm2", "property": "orbital make-up of the electronic states", "method": {"name": "r²SCAN, with Löwdin's projections of the states", "program": "our DFT code", "known_error": "In our tests on 61 crystals, our DFT code and VASP agreed within 0.05 eV on a centre and 1 point on a share nine times in ten, but another choice of orbitals often changes a share by 10 to 60% of itself, and typically moves a centre by 0.1 eV, or by 0.3 for an early metal's d and 0.7 for a metal's p."}, "notes": ["Our DFT code projects the states on free atoms' orbitals, made orthogonal by Löwdin's method, and our own script averages over energy, so counts and shares are approximate.", "A shell's centre is the mean energy of the middle 80% of its filled states, over all its element's atoms, and its marks are the means around their 10% and 90% points. Its count includes its share of the bonds, so a formally empty shell has one too.", "Energies are from the Fermi level, and states are counted down to −17 eV. A shell may have gaps between its marks, so its centre is a mean and needn't be a level. Weight in a distant band can pull a mark far out, and the centre too.", "Densities of states are of both spins, and are converged to about 5%, except beside narrow peaks and in dips. Those at the Fermi level are averaged over about 0.1 eV, so beside a steep edge they take in its tail.", "The rest of the states lies in shells that aren't named, such as most elements' outer s, or in no orbital, as between the atoms. Most metals' empty p shells aren't projected on, so their neighbours' counts and shares take in part of that weight.", "The d shell of Sc is wide enough to take in part of the neighbours' states, so its weight in the filled states and at the Fermi level can be too high."], "structure": {"cell": {"a": 6.227, "b": 3.2, "c": 8.59}, "sites": [["Sc", "2a", 0, 0, 0], ["Mo", "2b", 0.5, 0, 0.0087], ["Mo", "4c", 0.2557, 0, 0.2964], ["B", "2a", 0, 0, 0.7098], ["B", "2b", 0.5, 0, 0.7147], ["B", "4c", 0.2525, 0, 0.5972]], "relaxed_in": "r²SCAN", "starting_structure": "a calculated one, made by putting other elements into a structure from the Materials Project or the Crystallography Open Database and relaxing it with the learned potential PET-OMat"}, "values": {"filled_shells": {"Sc 3d": {"electrons_per_atom": 2.0, "centre_eV": -2.74, "lower_mark_eV": -7.3, "upper_mark_eV": -0.8}, "Mo 4d": {"electrons_per_atom": 5.1, "centre_eV": -3.36, "lower_mark_eV": -7.0, "upper_mark_eV": -0.9}, "B 2p": {"electrons_per_atom": 2.5, "centre_eV": -4.69, "lower_mark_eV": -8.8, "upper_mark_eV": -2.1}}, "states_at_the_fermi_level_per_eV_per_atom": 0.35, "mean_states_per_eV_per_atom_in_ranges_from_the_fermi_level": {"−1.5 to 0 eV": 0.34, "−0.3 to 0 eV": 0.31, "0 to 0.3 eV": 0.43, "0 to 1.5 eV": 0.45}, "shares_at_the_fermi_level_percent": {"Mo 4d": 74, "B 2p": 12, "Sc 3d": 11, "the rest": 3}, "states_at_the_fermi_level_per_eV_per_atom_of_its_element": {"Sc 3d": 0.3, "Mo 4d": 0.7, "B 2p": 0.086}}, "ground_state": {"method": "r²SCAN", "program": "our DFT code", "energy_above_hull_meV_per_atom": 50, "magnetic_order": "none"}, "notes_on_the_results": {"notes": ["Within 1.5 eV of the Fermi level the density of states, per eV and atom and averaged over about 0.1 eV, is highest (0.63) at the upper end of that range. Within 1.5 eV of the Fermi level it is lowest (0.12) at −0.55 eV."]}, "run_times": {"this_property": ["Our DFT code, r²SCAN single point with density of states (8 atoms, 864 k-points, 5,324-point k-mesh for the density of states): 29 s on 16 vCPUs (AMD EPYC)."]}}